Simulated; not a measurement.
{"formula": "CuMgSnS4", "space_group": "Imma", "property": "Bader charges", "method": {"name": "r²SCAN, with Bader's analysis of the density", "program": "our DFT code", "known_error": "In our tests on over 100 crystals, our DFT code's and VASP's mean charges of an element differed by 0.01 e in the median, and by about 0.3 e at most, in perchlorates, where our DFT code's match a calculation with all the electrons."}, "notes": ["Sites are numbered by element in the order of the structure's list, and are given only where an element's atoms differ by 0.05 e or more.", "A Bader charge is not an oxidation state: in a salt it's usually smaller, and in an alloy it also counts how the atoms share the space.", "Our own script averages the atoms' charges, and gives any maximum of the density on a bond between two like atoms of a non-metal or metalloid to those atoms.", "Electrons between the atoms, as in an electride, count as an atom's unless the density has a maximum there.", "The values leave out spin–orbit coupling."], "caution": "The crystal's structure or ground state is in some doubt; see the notes after the results.", "values": {"mean_charges_e": {"Cu": 0.7, "Mg": 1.69, "Sn": 1.66, "S": -1.01}, "charges_of_unlike_sites_e": {"S1": -1.06, "S2": -0.96}, "mean_basin_volumes_Å3": {"Cu": 13.8, "Mg": 5.5, "Sn": 14.7, "S": 26.2}}, "structure": {"cell": {"a": 7.249, "b": 7.438, "c": 10.311}, "sites": [["Cu", "4e", 0, 0.25, 0.639], ["Mg", "4c", 0.25, 0.25, 0.25], ["Sn", "4a", 0, 0, 0], ["S", "8h", 0, 0.0085, 0.2449], ["S", "8i", 0.2499, 0.25, 0.499]], "relaxed_in": "r²SCAN", "starting_structure": "a calculated one from the Alexandria database"}, "ground_state": {"method": "r²SCAN", "program": "our DFT code", "energy_above_hull_meV_per_atom": 95, "magnetic_order": "antiferromagnetic", "kind_of_order_is_decided_in_this_method": false}, "notes_on_the_results": {"notes": ["The remaining notes are on the crystal's structure and ground state.", "The magnetic order is undecided, since the lowest states are too close to rank with confidence. Only some starts reach its moments, and DFT often gives such a metal moments that the real one lacks, so this one's may not be real."]}, "run_times": {"this_property": ["Our DFT code, r²SCAN single point with Bader charges (14 atoms, 7×7×7 k-mesh, spin-polarised): 87 s on 16 vCPUs (AMD EPYC)."]}}